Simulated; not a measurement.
{"title": "C (second layer) + Si (top layer) → C (top layer) + Si (second layer), on H-covered Si(001)-2×1, strained by +1.5% in its plane", "sort": "direct exchange between the top two layers", "process": "epitaxy on Si from the vapour, or its doping, pretreatment or contamination", "equation": "C (second layer) + Si (top layer) → C (top layer) + Si (second layer)", "surface": "H-covered Si(001)-2×1, strained by +1.5% in its plane: rows of dimers, eight to a cell. Each dangling bond bears H.", "series": [{"series": "direct exchange between the top two layers, as the strain changes (dopant: C; crystal: Si; face: (001)-2×1; cover: H)", "what_changes": "the strain", "here": "strained by +1.5% in its plane"}, {"series": "direct exchange between the top two layers, as the cover changes (dopant: C; crystal: Si; face: (001)-2×1; strain: strained by +1.5% in its plane)", "what_changes": "the cover", "here": "H"}, {"series": "direct exchange between the top two layers, as the dopant changes (crystal: Si; face: (001)-2×1; cover: H; strain: strained by +1.5% in its plane)", "what_changes": "the dopant", "here": "C"}], "method": {"slab": "The slab has 7 atomic layers, and was built, before its strain, at the bulk's r²SCAN+rVV10 lattice constants. Its lowest two layers are held, as is the underside's ending of H. The top's reconstruction and cover were chosen, and weren't tested against others. For this record DFT relaxed all but the 64 held atoms of the slab's 160 (Si₁₁₁CH₄₈), in a periodic cell of 15.61 by 15.61 Å at 90° (2.44 nm²) that is 22.5 Å high.", "dft": "Plane-wave PAW DFT in our DFT code, with a cutoff of 510 eV (around which the plane waves fade out), the single k-point (0.25, 0.25), Gaussian smearing of 0.02 eV and a dipole correction. Structures were converged on r²SCAN+rVV10's own forces, to 0.03 eV/Å unless a doubt says otherwise, by our optimiser, in which a learned potential only chooses the next point. Each energy is then a single point with a search for lower electronic states, magnetic ones included. The values in HSE06-D3(BJ), rev-vdW-DF2 and RPBE are such single points on r²SCAN+rVV10's structures, and not those methods' own minima or saddles. RPBE has no dispersion term, so can put a state that dispersion binds, as it does a large adsorbed molecule, far too high.", "search": "Paths were searched with the potential PET-MAD (PET-MAD-S 1.6, learned from r²SCAN without spin), with D3(BJ) added. It relaxed 32 chains of images to 2 given ends, and found 25 paths, repeats included. 3 of the lowest paths were then tried in DFT. The record gives one that runs downhill from the gas if there is one, and otherwise the lowest, preferring those without side reactions. Each saddle has a negative curvature in DFT, and was followed down on both sides. A lower path, or another reaction altogether, may exist.", "clusters": "A value “on a cluster” is the slab's in HSE06-D3(BJ), plus the named method's less HSE06-D3(BJ)'s on CH30Si25, which is cut from each structure around the reacting atoms, with H on its 24 cut bonds. A gas is its own cluster. Those runs are our DFT code's, all-electron and scalar-relativistic, with the functionals in x2c-TZVPPall with added diffuse functions, and with no counterpoise correction. Whatever the cluster leaves out, such as most of a molecule's binding by dispersion, stays the hybrid's. As a test of the cut, the change from r²SCAN+rVV10 to HSE06-D3(BJ) in the reaction energy differs by 0.02 eV between cluster and slab, or 4% of that value.", "zero_point_terms": "They are harmonic, from the vibrations of 10 atoms at and around the reacting bonds, with all the others held. Each is for r²SCAN+rVV10's own states, and needn't suit a method whose value is between others.", "warnings": "The optimiser's points go through the program's interface for dynamics, which can warn of a trajectory's energy whenever the search jumps to an unrelated structure. A real change of electronic state at a given structure shows against its single point, and is then listed as a doubt."}, "known_errors": ["This sort of step hasn't been checked against measurements. Where 17 of our saddles' energies from the gas were set against experiments, mostly for small molecules on silicon and metals, r²SCAN+rVV10 was off by 0.38 eV on average (70% of their mean size), and too low in 16. On the same structures the error was 0.30 eV (55%) in rev-vdW-DF2, 0.28 eV (51%) in RPBE.", "In 94 random steps of this kind, a second search with two to four times the tries found a path more than 0.1 eV lower, or one with no barrier, in 6, where barriers averaged 1.0 eV. Six slower ones hadn't ended, and neither search can find a mechanism that wasn't among its routes.", "On our structures, mostly of non-metals, VASP's single points repeated 133 of r²SCAN+rVV10's barriers to 0.008 eV on average (1% of their mean size), and 159 reaction energies to 0.012 eV (1%). A finer k-mesh moved such values by under 0.01 eV on average (under 1%), and by 0.17 eV at most.", "Energies are electronic ones, extrapolated to no smearing, with no zero-point, thermal or entropy terms and no spin–orbit coupling. They hold for this slab and coverage, and the slab's size wasn't varied for this case."], "reacting_bonds": {"site_and_mechanism": "the two bonded atoms swap places directly, with no adatom or vacancy to help"}, "outcome": "5 saddles were found on the path.", "values": [{"quantity": "barrier", "definition": "The energy of saddle 3 less that of the surface before the step. It's the path's largest rise from a minimum to a later saddle.", "eV": {"r²SCAN+rVV10": 2.94, "HSE06-D3(BJ)": 3.01, "rev-vdW-DF2": 2.95, "RPBE": 2.99, "ωB97M-V on a cluster": null}, "agreement": "The slab's 3 methods with dispersion span 0.07 eV, or 2% of r²SCAN+rVV10's value.", "zero_point_term_to_add_eV": {"r²SCAN+rVV10": -0.04}}, {"quantity": "reverse barrier", "definition": "The energy of saddle 3 less that of the path's end. It's the largest such rise on the way back from the path's end.", "eV": {"r²SCAN+rVV10": 3.51, "HSE06-D3(BJ)": 3.63, "rev-vdW-DF2": 3.44, "RPBE": 3.56, "ωB97M-V on a cluster": null}, "agreement": "The slab's 3 methods with dispersion span 0.19 eV, or 5% of r²SCAN+rVV10's value.", "zero_point_term_to_add_eV": {"r²SCAN+rVV10": -0.13}}, {"quantity": "reaction energy", "definition": "The energy of the path's end less that of the surface before the step. It's negative where the step releases energy. The product is the minimum in which this path ends, and may not be the lowest.", "eV": {"r²SCAN+rVV10": -0.57, "HSE06-D3(BJ)": -0.61, "rev-vdW-DF2": -0.49, "RPBE": -0.57, "ωB97M-V on a cluster": -0.49}, "agreement": "The slab's 3 methods with dispersion agree on the sign, and span 0.12 eV, or 21% of r²SCAN+rVV10's value. RPBE, without dispersion, has the same sign as r²SCAN+rVV10.", "zero_point_term_to_add_eV": {"r²SCAN+rVV10": 0.09}}], "rate_constants": {"about": "log₁₀ of rates in s⁻¹ over one saddle at one site, by harmonic transition-state theory. Each takes its method's energies, and r²SCAN+rVV10's quantum vibrations of the atoms that the zero-point terms cover, with those under 50 cm⁻¹ raised to that. The spread is that of the methods with dispersion. It isn't the whole error, since tunnelling, other paths, anharmonic motion and the other atoms' entropy are left out. None is given where a barrier is too low for the theory, or from a molecule that the method binds by under 3kT. They haven't been checked against measurements, and aren't rates of growth or etching.", "tables": [{"of": "From the surface before the step over saddle 3.", "rates": [{"celsius": 400, "log10_per_second": {"r²SCAN+rVV10": -8.3, "HSE06-D3(BJ)": -8.9, "rev-vdW-DF2": -8.4, "RPBE": -8.7}, "spread_in_decades": 0.6}, {"celsius": 600, "log10_per_second": {"r²SCAN+rVV10": -3.3, "HSE06-D3(BJ)": -3.7, "rev-vdW-DF2": -3.4, "RPBE": -3.6}, "spread_in_decades": 0.4}, {"celsius": 800, "log10_per_second": {"r²SCAN+rVV10": -0.1, "HSE06-D3(BJ)": -0.5, "rev-vdW-DF2": -0.2, "RPBE": -0.4}, "spread_in_decades": 0.4}, {"celsius": 1000, "log10_per_second": {"r²SCAN+rVV10": 2.0, "HSE06-D3(BJ)": 1.7, "rev-vdW-DF2": 2.0, "RPBE": 1.8}, "spread_in_decades": 0.3}]}, {"of": "Backwards from the path's end over saddle 3.", "rates": [{"celsius": 400, "log10_per_second": {"r²SCAN+rVV10": -11.8, "HSE06-D3(BJ)": -12.7, "rev-vdW-DF2": -11.3, "RPBE": -12.2}, "spread_in_decades": 1.4}, {"celsius": 600, "log10_per_second": {"r²SCAN+rVV10": -5.9, "HSE06-D3(BJ)": -6.6, "rev-vdW-DF2": -5.5, "RPBE": -6.2}, "spread_in_decades": 1.1}, {"celsius": 800, "log10_per_second": {"r²SCAN+rVV10": -2.2, "HSE06-D3(BJ)": -2.7, "rev-vdW-DF2": -1.9, "RPBE": -2.4}, "spread_in_decades": 0.8}, {"celsius": 1000, "log10_per_second": {"r²SCAN+rVV10": 0.4, "HSE06-D3(BJ)": -0.1, "rev-vdW-DF2": 0.6, "RPBE": 0.2}, "spread_in_decades": 0.7}]}]}, "notes": ["HSE06-D3(BJ)'s values, and those on a cluster that build on them, are less sure, since the program warned of saddle 4 (dispersion reference change).", "ωB97M-V on a cluster gave no energy for saddle 1, saddle 2, saddle 3, saddle 4 and saddle 5. A closed shell or a doublet on the cluster can't stand for the slab's spin."], "states": {"about": "All of these are r²SCAN+rVV10's, unless a key names another method. An atom's number is its place in the cell, and a bonded neighbour is any atom within about 1.3 times the sum of the covalent radii, which at a saddle can be a mere contact. Energies count from the surface before the step, with any arriving gas far away. An imaginary wavenumber is from DFT's curvature along a direction that the optimiser's model gave, so its size is a lower limit. Stiff vibrations are the harmonic ones above 1300 cm⁻¹, of the atoms around the reacting bonds alone. Bader's charges are left out where their basins were doubtful, and on a slab with covalent bonds between like atoms, where their signs can mislead. Löwdin's are on another scale, and are too positive by the electrons that their orbitals miss, as their mean shows. Atoms' moments are Hirshfeld's. A slab's gap and edges are those of the whole thin slab at its k-points, surface states and underside included, so they aren't the material's own. Those points omit Γ, so they can overstate even the slab's gap, and serve only to compare states. The dipole is the whole cell's, and is positive where its positive end is on top.", "in_order": [{"state": "the surface before the step", "is": "a minimum", "energy_eV": 0.0, "stiff_vibrations_per_cm": [2151, 2155, 2161], "bonded_neighbours_Å": {"C23": "Si39 1.97, Si7 1.98, Si11 1.98, Si38 2.03", "Si11": "H159 1.49, C23 1.98, Si27 2.43, Si12 2.44"}, "loewdin_charges_e": {"C23": -0.82, "Si11": 0.4, "mean of all atoms": 0.04}, "gap_eV": {"r²SCAN+rVV10": 1.7, "HSE06-D3(BJ)": 2.16}, "band_edges_from_the_vacuum_eV": {"r²SCAN+rVV10": {"highest_filled": -5.41, "lowest_empty": -3.71}, "HSE06-D3(BJ)": {"highest_filled": -5.65, "lowest_empty": -3.5}}, "dipole_e_Å": 0.17}, {"state": "the path's start", "is": "a minimum", "energy_eV": 0.0}, {"state": "saddle 1", "is": "a saddle", "energy_eV": 2.35, "imaginary_wavenumber_per_cm": 227, "stiff_vibrations_per_cm": [2145, 2156, 2158], "bonded_neighbours_Å": {"C23": "Si11 1.85, Si39 1.88, Si7 1.90", "Si11": "H159 1.49, C23 1.85, Si27 2.47, Si38 2.53"}, "loewdin_charges_e": {"C23": -0.82, "Si11": 0.48, "mean of all atoms": 0.04}, "moments_muB": {"cell": 0.0, "Si12": -0.58, "C23": 0.24, "Si11": 0.17}, "gap_eV": {"r²SCAN+rVV10": 0.73, "HSE06-D3(BJ)": 1.06}, "dipole_e_Å": 0.19, "other_bonds_since_the_reactants": "Si11–Si38 formed, and Si11–Si12 and C23–Si38 parted"}, {"state": "intermediate 1", "is": "a minimum", "energy_eV": 2.05, "other_bonds_since_the_reactants": "Si11–Si38 formed, and Si11–Si12 and C23–Si38 parted"}, {"state": "saddle 2", "is": "a saddle", "energy_eV": 2.1, "imaginary_wavenumber_per_cm": 109, "stiff_vibrations_per_cm": [2140, 2150, 2166], "bonded_neighbours_Å": {"C23": "Si11 1.84, Si39 1.87, Si7 1.88", "Si11": "H159 1.49, C23 1.84, Si38 2.45, Si27 2.53"}, "loewdin_charges_e": {"C23": -0.77, "Si11": 0.49, "mean of all atoms": 0.04}, "moments_muB": {"cell": 0.0, "Si12": 0.48, "C23": -0.38}, "gap_eV": {"r²SCAN+rVV10": 0.99, "HSE06-D3(BJ)": 1.31}, "dipole_e_Å": 0.2, "other_bonds_since_the_reactants": "Si11–Si38 formed, and Si11–Si12 and C23–Si38 parted"}, {"state": "intermediate 2", "is": "a minimum", "energy_eV": 1.22, "other_bonds_since_the_reactants": "Si11–Si38 and Si12–C23 formed, and Si11–Si12 and C23–Si38 parted"}, {"state": "saddle 3", "is": "a saddle", "energy_eV": 2.94, "imaginary_wavenumber_per_cm": 205, "stiff_vibrations_per_cm": [2129, 2153, 2161], "bonded_neighbours_Å": {"C23": "Si11 1.82, Si39 1.90, Si12 1.94, Si7 2.22", "Si11": "H159 1.49, C23 1.82, Si38 2.34, Si7 2.46"}, "loewdin_charges_e": {"C23": -0.83, "Si11": 0.49, "mean of all atoms": 0.04}, "moments_muB": {"cell": 0.0, "Si27": -0.51, "Si11": 0.17, "C23": 0.14}, "gap_eV": {"r²SCAN+rVV10": 0.57, "HSE06-D3(BJ)": 0.88}, "dipole_e_Å": 0.16, "other_bonds_since_the_reactants": "Si7–Si11, Si11–Si38 and Si12–C23 formed, and Si11–Si12, Si11–Si27 and C23–Si38 parted"}, {"state": "intermediate 3", "is": "a minimum", "energy_eV": 1.46, "other_bonds_since_the_reactants": "Si7–Si11, Si11–Si38, Si12–C23 and C23–Si27 formed, and Si7–C23, Si11–Si12, Si11–Si27 and C23–Si38 parted"}, {"state": "saddle 4", "is": "a saddle", "energy_eV": 2.33, "imaginary_wavenumber_per_cm": 222, "stiff_vibrations_per_cm": [1974, 2150, 2152], "bonded_neighbours_Å": {"C23": "Si27 1.88, Si11 1.91, Si12 1.92", "Si11": "H159 1.52, C23 1.91, Si38 2.44, Si39 2.46, Si7 2.75"}, "loewdin_charges_e": {"C23": -0.7, "Si11": 0.39, "mean of all atoms": 0.04}, "moments_muB": {"cell": 0.0, "C23": -0.51, "Si7": 0.3}, "gap_eV": {"r²SCAN+rVV10": 0.67, "HSE06-D3(BJ)": 0.99}, "dipole_e_Å": 0.17, "other_bonds_since_the_reactants": "Si11–Si38, Si11–Si39, Si12–C23 and C23–Si27 formed, and Si7–C23, Si11–Si12, Si11–Si27, C23–Si38 and C23–Si39 parted"}, {"state": "intermediate 4", "is": "a minimum", "energy_eV": 1.23, "other_bonds_since_the_reactants": "Si7–H159, Si11–Si38, Si11–Si39, Si12–C23 and C23–Si27 formed, and Si7–C23, Si11–Si12, Si11–Si27, Si11–H159, C23–Si38 and C23–Si39 parted"}, {"state": "saddle 5", "is": "a saddle", "energy_eV": 2.43, "imaginary_wavenumber_per_cm": 794, "stiff_vibrations_per_cm": [1796, 2144, 2152], "bonded_neighbours_Å": {"C23": "Si27 1.87, Si12 1.92, Si11 1.92", "Si11": "H159 1.57, C23 1.92, Si39 2.34, Si38 2.42, Si7 2.65"}, "loewdin_charges_e": {"C23": -0.74, "Si11": 0.39, "mean of all atoms": 0.04}, "moments_muB": {"cell": 0.0, "C23": -0.25, "Si7": 0.16}, "gap_eV": {"r²SCAN+rVV10": 0.87, "HSE06-D3(BJ)": 1.23}, "dipole_e_Å": 0.17, "other_bonds_since_the_reactants": "Si7–Si11, Si11–Si38, Si11–Si39, Si12–C23 and C23–Si27 formed, and Si7–C23, Si11–Si12, Si11–Si27, C23–Si38 and C23–Si39 parted"}, {"state": "the path's end", "is": "a minimum", "energy_eV": -0.57, "stiff_vibrations_per_cm": [2146, 2156, 3010], "bonded_neighbours_Å": {"C23": "H159 1.10, Si11 1.97, Si27 1.98, Si12 1.99", "Si11": "C23 1.97, Si39 2.34, Si7 2.43, Si38 2.43"}, "loewdin_charges_e": {"C23": -0.8, "Si11": 0.31, "mean of all atoms": 0.04}, "gap_eV": {"r²SCAN+rVV10": 1.77, "HSE06-D3(BJ)": 2.22}, "dipole_e_Å": 0.23, "other_bonds_since_the_reactants": "Si7–Si11, Si11–Si38, Si11–Si39, Si12–C23, C23–Si27 and C23–H159 formed, and Si7–C23, Si11–Si12, Si11–Si27, Si11–H159, C23–Si38 and C23–Si39 parted"}]}, "structures": {"about": "Positions in Å of the reacting groups and the atoms that hold them, with the vacuum along +z. The slab is periodic in its plane, so two bonded atoms may be printed a cell apart. The minima and saddles are r²SCAN+rVV10's.", "the path's start": "Si7 8.40 4.26 14.51; Si11 8.40 7.45 14.51; Si12 10.81 7.72 14.80; C23 8.02 5.85 13.41; Si27 7.88 9.65 13.63; Si38 6.20 5.85 12.52; Si39 9.59 5.85 12.21; H159 7.77 7.25 15.85", "saddle 1": "Si7 8.53 4.13 14.60; Si11 7.46 7.18 14.18; Si12 11.34 7.79 14.90; C23 8.25 5.65 13.48; Si27 7.86 9.55 13.62; Si38 5.96 5.98 12.53; Si39 9.68 5.81 12.27; H159 6.98 6.98 15.58", "saddle 2": "Si7 8.83 4.15 14.79; Si11 7.41 7.00 14.04; Si12 11.22 7.62 14.81; C23 8.76 5.77 13.83; Si27 7.79 9.46 13.58; Si38 5.78 6.07 12.48; Si39 9.88 5.81 12.34; H159 6.79 6.90 15.40", "saddle 3": "Si7 8.84 4.27 14.77; Si11 7.35 6.11 14.11; Si12 10.62 7.34 14.64; C23 9.15 6.30 13.94; Si27 7.82 9.90 13.60; Si38 5.76 5.90 12.40; Si39 10.00 5.88 12.29; H159 6.74 6.69 15.34", "saddle 4": "Si7 8.65 3.82 14.86; Si11 7.88 6.24 13.81; Si12 10.54 7.86 14.67; C23 8.69 7.93 14.19; Si27 8.01 9.59 13.64; Si38 5.87 5.92 12.47; Si39 9.73 5.81 12.23; H159 7.32 5.95 15.19", "saddle 5": "Si7 8.55 3.93 14.84; Si11 8.02 6.21 13.59; Si12 10.53 7.85 14.64; C23 8.70 7.93 14.08; Si27 7.98 9.61 13.67; Si38 5.88 5.91 12.49; Si39 9.80 5.78 12.12; H159 8.05 6.29 15.16", "the path's end": "Si7 8.54 4.05 14.86; Si11 8.02 6.10 13.65; Si12 10.55 7.80 14.71; C23 8.58 7.80 14.48; Si27 8.02 9.51 13.65; Si38 5.89 5.90 12.49; Si39 9.77 5.85 12.12; H159 8.20 7.80 15.51"}, "run_times": ["r²SCAN+rVV10 relaxation in our DFT code, with the learned potential PET-MAD choosing the steps, 4 runs (160 atoms): 62 to 112 s each on 16 vCPUs (AMD EPYC).", "r²SCAN+rVV10 single point in our DFT code, with a search for lower electronic states, 24 runs (160 atoms): 84 to 619 s each on 16 vCPUs (AMD EPYC, Intel Xeon).", "search for the step's paths with the learned potential PET-MAD and D3(BJ) (160 atoms): 7,053 s on 16 vCPUs (AMD EPYC).", "r²SCAN+rVV10 search for saddles and their ends in our DFT code, with the learned potential PET-MAD choosing the steps, 2 runs (160 atoms): 9,972 to 17,411 s each on 16 vCPUs (AMD EPYC, Intel Xeon).", "rev-vdW-DF2 single point in our DFT code, with a search for lower electronic states (160 atoms): 96 s on 16 vCPUs (AMD EPYC).", "RPBE single point in our DFT code, with a search for lower electronic states (160 atoms): 63 s on 16 vCPUs (AMD EPYC).", "HSE06-D3(BJ) single point in our DFT code, with a search for lower electronic states (160 atoms): 23 s on one H200.", "rev-vdW-DF2 single points on 6 structures in our DFT code, with a search for lower electronic states (160 atoms): 1,123 s on 16 vCPUs (AMD EPYC).", "RPBE single points on 6 structures in our DFT code, with a search for lower electronic states (160 atoms): 1,031 s on 16 vCPUs (AMD EPYC).", "HSE06-D3(BJ) single points on 6 structures in our DFT code, with a search for lower electronic states (160 atoms): 122 s on one H200.", "r²SCAN+rVV10 force constants by finite differences in our DFT code, 7 runs (160 atoms): 877 to 4,145 s each on 16 vCPUs (AMD EPYC).", "single points of a molecule or a capped cluster in HSE06-D3(BJ), ωB97M-V, r²SCAN+rVV10, in a triple-zeta basis, in our DFT code, 2 runs (56 atoms): 147 to 158 s each on 16 vCPUs (AMD EPYC, Intel Xeon)."]}